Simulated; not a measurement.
{"formula": "SrMnF6", "space_group": "R-3m", "property": "electric field gradients and quadrupole couplings", "method": {"name": "r²SCAN+U (U = 1.7 eV on Mn)", "program": "dft", "known_error": "In our tests on 74 crystals, none a known magnet or with a U, 83 quadrupole couplings lay typically 10% from the measured ones, but small ones can be far off, and in four salts with nearly degenerate d orbitals Fe's Mössbauer splittings were mostly 1.6 to 3 times too large."}, "notes": ["The gradients are for atoms at rest. Vzz is the tensor's principal value of largest size. A coupling is the size of eQVzz/h, for the isotope's tabulated quadrupole moment Q (Stone, IAEA, INDC(NDS)-0833, 2021).", "The gradients are those of the magnetic state, whose order, uneven filling of the orbitals or slight distortion can give a site a gradient or an asymmetry that the structure's symmetry forbids. Where it makes a site's atoms differ, the largest is given. An NQR line leaves out the hyperfine field of that order, which would split it.", "The remaining notes are on the crystal's structure and ground state.", "In our tests on five chlorides and bromides, the gap in r²SCAN with a U was up to 1.5 eV too narrow. We have tested no fluoride, whose gap may be several eV too narrow.", "r²SCAN+U can choose the wrong magnetic order, or give one to a crystal that really has none."], "caution": "The crystal's structure or ground state is in some doubt; see the notes after the results.", "values": {"sites": {"Sr": {"Vzz_1e21_V_per_m2": 1.12, "asymmetry": 0.0, "isotope": "87Sr", "quadrupole_coupling_size_MHz": 8.28, "highest_NQR_line_MHz": 1.38}, "Mn": {"Vzz_1e21_V_per_m2": -0.51, "asymmetry": 0.0, "Vzz_axis": "along c", "isotope": "55Mn", "quadrupole_coupling_size_MHz": 4.07, "highest_NQR_line_MHz": 1.22}, "F": {"Vzz_1e21_V_per_m2": 13.4, "asymmetry": 0.34}}}, "structure": {"cell": {"a": 7.117, "c": 6.775}, "sites": [["Sr", "3a", 0, 0, 0], ["Mn", "3b", 0, 0, 0.5], ["F", "18h", 0.1168, 0.8832, 0.6614]], "relaxed_in": "r²SCAN+U (U = 1.7 eV on Mn)", "starting_structure": "a calculated one from the Materials Cloud three-dimensional crystals database, as copied in the data set Massive Atomic Diversity"}, "ground_state": {"method": "r²SCAN+U", "program": "dft", "energy_above_hull_meV_per_atom": 0, "magnetic_order": "ferromagnetic", "kind_of_order_is_decided_in_this_method": false}, "notes_on_the_results": {"notes": ["By Löwdin's projections, Mn's d orbitals hold 4.76 electrons, and dxy + dx²−y² − (dxz + dyz)/2 − dz² is +0.02, with z along the axis of Vzz. These counts move charge from anions to cations, so they compare only between sites with like neighbours, and to about 0.03 electron. A positive imbalance makes Vzz more positive, but uneven p orbitals, which aren't counted, often outweigh it.", "The remaining notes are on the crystal's structure and ground state.", "The magnetic order is undecided, since the lowest states are too close to rank with confidence.", "The gap depends on the order: in r²SCAN+U and on the same k-points, another state, with opposed spins and no net moment, has a gap that is 0.09 eV wider."]}, "run_times": {"this_property": ["r²SCAN+U single point with electric field gradients (8 atoms, 432 k-points, spin-polarised): 11 s on 4 vCPUs (AMD EPYC).", "r²SCAN+U single point (8 atoms, 432 k-points, spin-polarised): 20 s on 4 vCPUs (AMD EPYC).", "Together these used 2.1 vCPU-minutes."]}}